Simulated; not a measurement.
{"formula": "Sb2Te2Se", "space_group": "R-3m", "property": "a calculation that gave no result", "of": {"calculation": "the electrons' response", "settings": {"functional": "hse06"}}, "method": {"name": "the electrons' response in HSE06, for the crystal as relaxed in r²SCAN+rVV10", "program": "dft"}, "notes": ["The remaining notes are on the crystal's structure and ground state.", "The ground state's two gaps alone don't show whether spin–orbit coupling has inverted the bands.", "Without spin–orbit coupling, a narrow gap in r²SCAN+rVV10 of a compound of Sb, Te, Hg or Tl can be too wide as well as too narrow.", "With spin–orbit coupling a gap in r²SCAN+rVV10 is usually too narrow, unless the bands are inverted, so it needn't be nearer the real one than the gap without."], "caution": "The crystal's structure or ground state is in some doubt; see the notes after the results.", "structure": {"cell": {"a": 4.199, "c": 30.501}, "sites": [["Sb", "6c", 0, 0, 0.3919], ["Te", "6c", 0, 0, 0.218], ["Se", "3a", 0, 0, 0]], "relaxed_in": "r²SCAN+rVV10", "starting_structure": "a measured one from the Crystallography Open Database"}, "ground_state": {"method": "r²SCAN+rVV10", "program": "dft", "energy_above_hull_meV_per_atom": 0, "magnetic_order": "none"}, "notes_on_the_results": {"notes": ["It was stopped before it finished.", "The remaining notes are on the crystal's structure and ground state.", "Learned potentials relaxed some other structures of this formula and put them higher, and DFT didn't calculate them, so one may still be lower."]}, "run_times": {"this_calculation": ["HSE06 single point (5 atoms, 64 k-points): 47 s on 16 vCPUs (Intel Xeon).", "HSE06 DFPT permittivity and Born charges with their ground state (5 atoms, 64 k-points): 14 min on 16 vCPUs (AMD EPYC).", "HSE06 DFPT permittivity and Born charges with their ground state, unfinished (5 atoms, 392 k-points): 5.0 h on 16 vCPUs (AMD EPYC).", "Together these used 84 vCPU-hours."]}}